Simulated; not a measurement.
{"material": "amorphous SiO₂/largely crystalline HfO₂ with an oxide layer of 75% Eu and 25% Ga", "family": "dipole layers between amorphous silica and largely crystalline hafnia", "design": {"dopant": "Ga", "codopant": "Eu", "share": 75}, "added_cations_1e14_per_cm2": {"Eu": 5.44, "Ga": 1.81}, "method": "Learned potentials made this structure. NEP89 quenched the two films, and PET-MAD relaxed them, and then, with every mass set to 25 u, melted the middle of the stack at 5000 K, held it at 3200 K for 4.5 ps, cooled it to 1400 K in 9 ps and then to 100 K, and relaxed it. r²SCAN in VASP at 420 eV (PAW, Γ point, dipole correction) then relaxed it for up to 12 steps, towards 0.12 eV/Å. Atoms tagged 0 stayed where the potentials put them, and those tagged 2 moved as one body. A threshold shift is the vacuum step of a blank, which is the same stack with a layer of HfO₂, less this stack's. The learned potential is poor for open 4f shells, so it melted Y in place of Eu, and only the DFT relaxation tells the two apart. There Eu is trivalent, with its 4f electrons held in the core, so their levels are left out of the gap. Our DFT code has no PAW file of Eu, Gd or Yb with 4f in the core, so VASP calculated these cells. The undoped ones are our DFT code's.", "check_against_measurements": "This method missed its check: for six elements, differences between mean shifts were 0.32 V off, where 0.25 was allowed and predicting no change gives 0.44. That supports a large change's direction, and not its size. The other quantities are unchecked. No measured shift was compared for Eu. No measured shift was compared for Ga.", "limits": "There is no silicon channel, gate metal or fixed charge, and the layer was put at the interface by hand. The potentials have no explicit long-range electrostatics. PET-MAD's energies favour large dipoles more than r²SCAN's do, so it probably exaggerates differences between layers. The slab's free faces can set its gap. The melt's height is fixed by an assumed volume for each oxide, which the added thickness mostly repeats.", "note": "This is one small glass. Its step scatters from glass to glass by 0.6 to 1.2 V, depending on the layer, so only the mean of many is a prediction. A state's shares are of its weight inside VASP's PAW spheres, and another division would give other shares.", "zero_of_the_shifts": "The blank only adds HfO₂ to HfO₂, which should shift nothing, yet its vacuum step lies 0.26 ± 0.05 V from that of the stack with no layer, for an unknown cause. So the zero of these shifts is unsure by about that much, and those from the blank were mostly more negative than the measured ones.", "threshold_shift_of_all_cells_V": {"mean": -0.338, "standard_error": 0.074, "cells": 128, "mean_from_the_stack_with_no_layer": -0.073}, "r2SCAN": {"vacuum_step_hafnia_less_silica_eV": -1.236, "slab_gap_eV": 4.151, "highest_filled_state_shares": {"O": 0.88, "Si": 0.0, "Hf": 0.04, "Ga": 0.0, "Eu": 0.08}, "lowest_empty_state_shares": {"O": 0.23, "Si": 0.01, "Hf": 0.53, "Ga": 0.16, "Eu": 0.06}, "threshold_shift_V": 0.26, "largest_force_left_eV_per_angstrom": 0.189, "dopants": {"Eu": {"effective_coordination_number": 5.34, "oxygen_bond_angstrom": 2.296, "share_of_its_oxygens_on_Si": 0.63, "share_of_its_oxygens_on_Hf": 0.44}, "Ga": {"effective_coordination_number": 4.42, "oxygen_bond_angstrom": 1.906, "share_of_its_oxygens_on_Si": 0.38, "share_of_its_oxygens_on_Hf": 0.5}}, "Si_O_Si_bridges": 38, "oxygens_on_one_Si": 19, "O_O_bonds": 0}, "structure_from_the_learned_potentials": {"cell_angstrom": [10.5, 10.5, 29.0], "elements": "O O O O O O Si O Si Si Si O O O O O Si Si Si O O O O O O Si Si Si O O O Si O O O O Si O O O O Si O O O O Si Si O O Si Si O O Si O O O O O Si Si Si Si O O O Si O O O Si O O Hf O O Hf O Hf O O O Hf O Hf O O O O Hf O Hf Hf Hf Hf O O O O O O Hf O O O Hf O Hf O O O O Hf O O Hf Hf O O O Hf O O Hf O Hf O O O Hf Hf O O O Hf Hf O O O O Hf O O O Ga O O O Eu O O Eu Eu Eu Eu O O Ga O O O O Eu", "tags": "10111001101101000101001001100010000101111001000010001111001111100101010121112212222122111221211121121122211112112222121221122112211122122111222111111111111111111111", "positions_angstrom": [[8.025, 2.312, 10.099], [5.072, 6.774, 6.445], [4.51, 5.946, 10.563], [3.259, 7.847, 11.523], [0.635, 8.022, 11.397], [7.881, 7.636, 6.108], [1.552, 8.604, 6.45], [5.598, 7.041, 12.75], [3.351, 5.234, 9.712], [4.148, 9.952, 6.282], [8.942, 10.427, 13.705], [1.605, 5.91, 12.531], [2.979, 3.093, 6.352], [3.163, 2.507, 12.457], [3.766, 5.393, 8.174], [9.77, 1.144, 8.539], [4.413, 2.364, 6.583], [3.864, 5.779, 15.129], [8.202, 1.289, 8.943], [3.03, 3.722, 10.137], [1.189, 4.68, 7.934], [5.832, 3.13, 6.275], [1.546, 10.24, 12.601], [2.469, 7.542, 7.314], [9.342, 5.638, 5.386], [1.869, 7.006, 11.426], [4.47, 9.934, 16.523], [9.357, 4.074, 5.833], [6.7, 7.83, 8.299], [0.802, 9.751, 7.314], [1.852, 6.158, 9.867], [0.252, 5.694, 8.795], [4.373, 0.968, 5.735], [9.897, 6.681, 7.794], [2.63, 5.498, 5.852], [5.686, 8.483, 10.548], [3.447, 0.871, 8.736], [7.756, 1.028, 13.397], [0.594, 10.074, 10.018], [5.353, 2.907, 11.022], [9.24, 6.527, 12.732], [7.42, 2.819, 6.555], [1.883, 1.278, 8.553], [2.89, 2.547, 14.946], [0.444, 3.66, 5.745], [4.423, 2.023, 8.172], [1.805, 4.212, 6.477], [0.62, 0.262, 8.553], [9.486, 9.87, 12.255], [3.784, 10.035, 7.875], [9.432, 7.019, 6.254], [6.34, 7.835, 6.722], [5.435, 5.95, 15.512], [9.833, 5.509, 10.107], [7.096, 8.6, 9.702], [7.627, 5.039, 11.661], [8.34, 2.939, 5.147], [7.462, 1.465, 7.488], [8.657, 7.699, 17.777], [3.641, 1.013, 10.338], [3.832, 2.522, 10.958], [4.832, 7.357, 11.391], [3.863, 3.172, 13.769], [3.541, 6.37, 6.9], [8.438, 3.956, 7.231], [7.641, 10.146, 9.423], [2.795, 9.296, 5.577], [8.724, 6.192, 11.209], [5.598, 9.187, 6.157], [0.389, 7.962, 16.063], [0.24, 7.899, 5.711], [0.47, 9.643, 11.583], [7.856, 3.202, 21.835], [0.781, 6.492, 18.681], [2.407, 6.774, 19.715], [8.824, 5.018, 20.222], [7.855, 10.203, 21.835], [4.017, 1.448, 22.332], [5.884, 6.424, 19.054], [1.352, 6.697, 23.427], [7.899, 1.45, 23.792], [10.384, 6.699, 22.033], [10.383, 3.199, 22.035], [5.212, 1.746, 18.266], [2.646, 4.948, 23.803], [1.352, 3.197, 23.428], [1.014, 3.471, 18.48], [1.328, 1.226, 19.703], [3.332, 4.916, 16.432], [7.899, 4.95, 23.79], [6.606, 3.197, 23.422], [3.861, 8.441, 20.206], [9.269, 4.948, 22.319], [2.525, 3.035, 19.751], [1.926, 3.464, 16.6], [8.098, 10.189, 19.723], [0.206, 1.448, 23.848], [4.136, 10.221, 18.178], [6.839, 0.778, 18.737], [5.46, 1.447, 23.853], [8.957, 2.815, 17.683], [7.742, 5.095, 17.975], [1.352, 10.197, 23.428], [0.205, 4.949, 23.849], [2.606, 6.701, 21.846], [3.305, 4.938, 20.048], [8.892, 4.525, 16.39], [1.1, 1.593, 16.614], [0.04, 8.344, 18.554], [10.382, 10.197, 22.036], [0.372, 4.552, 15.761], [3.876, 1.44, 20.142], [5.13, 10.198, 22.04], [6.606, 6.696, 23.421], [2.647, 1.451, 23.804], [5.459, 8.446, 23.853], [5.149, 8.223, 18.624], [9.269, 1.448, 22.32], [9.028, 1.6, 20.132], [2.604, 3.202, 21.844], [7.857, 6.702, 21.834], [7.948, 3.346, 19.509], [9.538, 10.237, 18.272], [2.647, 8.45, 23.801], [4.019, 8.447, 22.33], [9.187, 8.335, 20.181], [7.862, 6.724, 19.462], [5.459, 4.947, 23.852], [7.898, 8.449, 23.789], [10.098, 0.645, 14.56], [2.556, 10.107, 19.662], [10.46, 1.542, 18.223], [0.205, 8.446, 23.85], [5.13, 3.198, 22.04], [1.324, 8.54, 20.181], [6.606, 10.196, 23.422], [9.27, 8.448, 22.319], [6.002, 3.341, 19.409], [6.768, 8.663, 19.671], [5.467, 8.687, 16.692], [5.131, 6.697, 22.038], [4.017, 4.947, 22.331], [2.604, 10.204, 21.845], [3.511, 2.936, 17.989], [8.738, 6.35, 15.379], [2.265, 8.111, 16.504], [2.717, 6.953, 15.05], [5.17, 0.819, 16.2], [3.355, 7.277, 17.929], [6.797, 1.935, 15.206], [5.438, 2.8, 13.816], [6.069, 3.014, 16.919], [0.44, 6.322, 14.25], [7.179, 2.848, 11.916], [7.117, 5.977, 13.791], [5.276, 4.842, 17.644], [8.337, 9.215, 14.699], [3.724, 4.79, 13.841], [8.973, 8.092, 15.976], [3.122, 9.635, 15.678], [7.899, 3.889, 14.841], [1.636, 9.437, 17.896], [8.134, 7.537, 10.455], [1.702, 0.617, 14.526]]}, "structure_after_r2SCAN": {"cell_angstrom": [10.5, 10.5, 29.0], "elements": "O O O O O O Si O Si Si Si O O O O O Si Si Si O O O O O O Si Si Si O O O Si O O O O Si O O O O Si O O O O Si Si O O Si Si O O Si O O O O O Si Si Si Si O O O Si O O O Si O O Hf O O Hf O Hf O O O Hf O Hf O O O O Hf O Hf Hf Hf Hf O O O O O O Hf O O O Hf O Hf O O O O Hf O O Hf Hf O O O Hf O O Hf O Hf O O O Hf Hf O O O Hf Hf O O O O Hf O O O Ga O O O Eu O O Eu Eu Eu Eu O O Ga O O O O Eu", "tags": "10111001101101000101001001100010000101111001000010001111001111100101010121112212222122111221211121121122211112112222121221122112211122122111222111111111111111111111", "positions_angstrom": [[8.062, 2.393, 10.027], [5.072, 6.774, 6.445], [4.423, 6.067, 10.552], [3.197, 8.067, 11.271], [0.658, 8.137, 11.65], [7.881, 7.636, 6.108], [1.552, 8.604, 6.45], [5.439, 7.313, 12.698], [3.303, 5.295, 9.705], [4.148, 9.952, 6.282], [8.987, 10.82, 13.534], [1.728, 5.982, 12.399], [2.979, 3.093, 6.352], [3.288, 2.664, 12.491], [3.766, 5.393, 8.174], [9.77, 1.144, 8.539], [4.413, 2.364, 6.583], [3.918, 6.247, 14.88], [8.202, 1.289, 8.943], [2.925, 3.801, 10.154], [1.189, 4.68, 7.934], [5.832, 3.13, 6.275], [1.586, 10.509, 12.436], [2.469, 7.542, 7.314], [9.342, 5.638, 5.386], [1.879, 7.13, 11.328], [4.566, 10.446, 16.297], [9.357, 4.074, 5.833], [6.7, 7.83, 8.299], [0.802, 9.751, 7.314], [1.778, 6.258, 9.778], [0.252, 5.694, 8.795], [4.373, 0.968, 5.735], [9.897, 6.681, 7.794], [2.63, 5.498, 5.852], [5.681, 8.591, 10.455], [3.447, 0.871, 8.736], [7.769, 1.353, 13.209], [0.604, 9.956, 9.948], [5.308, 3.065, 10.836], [9.228, 6.639, 12.597], [7.42, 2.819, 6.555], [1.883, 1.278, 8.553], [3.032, 3.03, 14.889], [0.444, 3.66, 5.745], [4.423, 2.023, 8.172], [1.805, 4.212, 6.477], [0.62, 0.262, 8.553], [9.502, 10.083, 12.162], [3.784, 10.035, 7.875], [9.432, 7.019, 6.254], [6.34, 7.835, 6.722], [5.454, 6.43, 15.39], [9.797, 5.542, 10.082], [7.098, 8.682, 9.644], [7.482, 5.317, 11.498], [8.34, 2.939, 5.147], [7.462, 1.465, 7.488], [8.763, 8.183, 17.602], [3.616, 1.087, 10.345], [3.81, 2.615, 10.921], [4.756, 7.533, 11.29], [4.04, 3.529, 13.698], [3.541, 6.37, 6.9], [8.438, 3.956, 7.231], [7.63, 10.214, 9.393], [2.795, 9.296, 5.577], [8.695, 6.324, 11.093], [5.598, 9.187, 6.157], [0.47, 8.45, 15.875], [0.24, 7.899, 5.711], [0.492, 9.778, 11.554], [7.958, 3.758, 21.565], [0.897, 7.021, 18.447], [2.517, 7.313, 19.459], [8.953, 5.561, 19.995], [7.957, 10.759, 21.566], [4.119, 2.004, 22.062], [5.995, 6.974, 18.863], [1.454, 7.253, 23.158], [8.001, 2.006, 23.523], [10.486, 7.255, 21.764], [10.485, 3.755, 21.766], [5.281, 2.25, 18.066], [2.748, 5.504, 23.534], [1.454, 3.753, 23.158], [1.053, 3.978, 18.282], [1.422, 1.739, 19.452], [3.285, 5.447, 16.18], [8.001, 5.505, 23.521], [6.708, 3.752, 23.152], [3.962, 8.986, 19.953], [9.371, 5.504, 22.05], [2.576, 3.548, 19.517], [1.975, 3.96, 16.411], [8.172, 10.72, 19.446], [0.308, 2.003, 23.578], [4.223, 10.73, 17.952], [6.927, 1.207, 18.331], [5.562, 2.002, 23.584], [8.992, 3.277, 17.433], [7.834, 5.573, 17.827], [1.454, 10.752, 23.158], [0.307, 5.504, 23.58], [2.708, 7.257, 21.576], [3.41, 5.47, 19.756], [8.977, 5.018, 16.234], [1.107, 2.11, 16.385], [0.152, 8.872, 18.325], [10.484, 10.753, 21.767], [0.419, 5.017, 15.591], [3.956, 1.976, 19.899], [5.232, 10.753, 21.771], [6.708, 7.252, 23.151], [2.749, 2.007, 23.535], [5.561, 9.002, 23.583], [5.268, 8.762, 18.404], [9.371, 2.004, 22.05], [9.095, 2.131, 19.863], [2.706, 3.758, 21.575], [7.959, 7.257, 21.565], [8.043, 3.908, 19.267], [9.632, 10.746, 18.028], [2.749, 9.006, 23.532], [4.121, 9.003, 22.061], [9.289, 8.904, 19.94], [7.955, 7.257, 19.269], [5.561, 5.503, 23.583], [8.0, 9.005, 23.52], [10.149, 1.147, 14.272], [2.647, 10.631, 19.407], [10.525, 2.054, 18.008], [0.307, 9.002, 23.58], [5.232, 3.753, 21.771], [1.428, 9.076, 19.931], [6.708, 10.752, 23.152], [9.372, 9.003, 22.05], [6.113, 3.772, 19.221], [6.873, 9.194, 19.454], [5.614, 9.24, 16.484], [5.233, 7.252, 21.769], [4.119, 5.503, 22.062], [2.706, 10.759, 21.576], [3.568, 3.453, 17.779], [8.765, 6.802, 15.224], [2.366, 8.588, 16.251], [2.803, 7.445, 14.746], [5.194, 1.362, 15.981], [3.492, 7.786, 17.683], [7.088, 2.281, 15.213], [5.612, 3.167, 13.722], [6.096, 3.532, 16.733], [0.482, 6.746, 14.027], [7.159, 3.096, 11.802], [7.08, 6.258, 13.687], [5.217, 5.37, 17.505], [8.382, 9.726, 14.627], [3.922, 5.154, 13.654], [9.045, 8.533, 15.801], [3.233, 10.105, 15.448], [8.019, 4.297, 14.724], [1.749, 9.944, 17.653], [8.211, 7.71, 10.368], [1.814, 1.115, 14.275]]}, "run_times": ["melt and quench of 2 cells with the learned potential PET-MAD, 64 runs (164 atoms): 2,820 to 4,438 s each on 4 vCPUs (AMD EPYC, Intel Xeon).", "r²SCAN relaxation in VASP, 128 runs (164 atoms): 998 to 4,667 s each on 16 vCPUs (AMD EPYC, Intel Xeon).", "HSE06 single point in VASP, 4 runs (164 atoms): 1,735 to 1,908 s each on 16 vCPUs (AMD EPYC, Intel Xeon)."]}